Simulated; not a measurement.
{"property": "hyperfine couplings of a paramagnetic defect, as ESR and ENDOR would see them", "host": "wurtzite GaN", "formula": "GaN", "defect": "In on a site of Ga next to a vacancy of Ga", "symbol": "In_Ga–v_Ga", "charge": -2, "spin_S": "1/2", "method": "Every coupling is calculated by DFT, and not measured, in the plane-wave PAW program VASP 6.6.1 (a patched build), with the tensors as in Szász, Hornos, Marsman and Gali (Phys. Rev. B 88, 075202). Each is under its method's name: the screened hybrid HSE06; DD-PBE0, an unscreened hybrid with a share of 1/ε∞ = 0.184 of exact exchange (with ε∞ from r²SCAN in our DFT code); the meta-GGA r²SCAN; or the GGA PBEsol. With less exact exchange a trapped carrier tends to spread further. The cell has 156 sites, on r²SCAN's lattice from our DFT code, with the Γ point alone, a cutoff of 405 eV and the PAW files Ga_d_GW, In_d and N. The starting structure and the spin came from an earlier search over sites, shapes and spins, in r²SCAN and HSE06 in our DFT code. HSE06 relaxed it at that spin, aiming at forces under 0.05 eV/Å. Each method was then made self-consistent at that one structure and spin, from HSE06's orbitals. To show the one k-point's error, which is probably smaller in the hybrids, PBEsol was also run on a 2×2×2 Monkhorst–Pack mesh. The contact term includes VASP's perturbative term for the core's polarisation at N, which VASP finds with a GGA's potential in every method. It leaves out the frozen core's polarisation at Ga and In. The calculation is scalar-relativistic, with no spin–orbit coupling, and so has no g shift and no orbital term. It has no vibrations either. Nuclear spins, moments and abundances are from EasySpin's table, after Stone (IAEA INDC(NDS)-0658 and 0650).", "lab_check": "For nuclei other than transition-metal guests' own, the method passed its check against 73 measured couplings of 45 centres: HSE06's median error in a coupling's size was 7%, with 65 within 30%. DD-PBE0's was 7%, r²SCAN's 10% and PBEsol's 19%. HSE06's median error in 16 measured quadrupole couplings' sizes was 8%, and 58 of 71 centres had the point group of their source's model. Signs weren't checked, and many of the measured values were read from abstracts or from others' tables. Another 8 measured centres have no finished calculation.", "known_error": "In tests in HSE06 on a few centres, the largest coupling of the atom with the most spin changed by up to 7% in a cell twice as large (5 centres, in SiC, AlN, Si₃N₄ and HfO₂), by up to 3% with a higher cutoff and finer grids (9 centres), and by under 1% when relaxed further (10). In the first two of those tests, weaker couplings changed by up to 11% and 6%. All of those were at the Γ point. For five more centres in smaller cells of InGaZnO₄, In₂O₃ and ZnO, three of them at a mean-value point, the higher cutoff and finer grids changed none by over 4%. In narrower gaps the spin reaches further, and the errors are larger: for Se⁺ in Si, in PBEsol, 512 sites on a mesh changed the nearest Si's coupling by about 20%, and a weaker one by over a factor of two. Each PAW file was tested on a few small radicals or free ions, against all-electron X2C in PySCF in the same functional, with the coupling's operator by our own code. Each isotope below has VASP's error in a for the worst test with s-like spin, and for the worst with pure p or d spin, whose a comes from polarisation alone, where there was such a test. Those errors are percentages of the all-electron HSE06 value, and a positive one lies on the side away from zero. With p or d spin, much of r²SCAN's and PBEsol's difference from HSE06 in a is this error in the core's treatment, so b and the atoms' spins compare the functionals more fairly. The field gradients weren't tested in that way. Quadrupole couplings of B, Zn, Ga, Ge and In may be somewhat off. Searching 61 defects again, with three times the random moves, found a lower state at 7 of their 183 stable charges (4%).", "definitions": "Couplings are for H = S·A·I, with the state's whole spin S, and include the sign of the isotope's magnetic moment. The isotropic part a is the contact term. The axial part b is half of the dipolar principal value of largest size, so an axial tensor has a + 2b along its axis and a − b across it. At g = 2, 28.0 MHz splits a line by 1 mT. Vzz is the electric field gradient's principal value of largest size, and η is |Vxx − Vyy|/|Vzz|. In the methods other than HSE06, b and Vzz are from the principal values whose axes lie nearest to HSE06's. An atom's spin is the net spin, in electrons, of all the space that is nearer to it than to any other atom, so a vacancy's is shared among its neighbours. The parts by angular momentum are those within its PAW sphere, which misses much of a diffuse orbital and can take in some of a neighbour's. Places are in Å from the defect's middle. They and the axes are in the Cartesian frame of the primitive cell below. A small v is a vacancy.", "structure_in_HSE06": {"in_words": "One In lies on a 4-fold site of Ga, with 4 N at 2.07 to 2.17 Å. A 4-fold site of Ga is empty, 3.08 Å from the In.", "atoms_as_element_x_y_z_spin": ["In 0.80 -0.46 1.23 0.00", "N -0.98 0.56 0.93 0.83", "N 2.54 0.55 0.67 0.00", "N 0.79 -2.47 0.67 0.00", "N -0.80 2.46 -1.89 0.03", "N -2.54 -0.53 -1.89 0.03", "N 0.96 -0.55 -1.86 0.01", "N 0.78 -0.46 3.40 0.03"]}, "spin_on_all_atoms_by_element": {"HSE06": {"Ga": -0.01, "In": -0.01, "N": 1.02}, "DD-PBE0": {"Ga": -0.01, "In": 0.0, "N": 1.01}, "r²SCAN": {"Ga": -0.02, "In": -0.01, "N": 1.02}, "PBEsol": {"Ga": 0.0, "In": 0.0, "N": 1.0}, "PBEsol on the mesh": {"Ga": 0.01, "In": 0.0, "N": 0.99}}, "isotopes": {"¹¹⁵In": {"I": "9/2", "γ/2π_MHz/T": 9.386, "Q_barn": 0.77, "natural_abundance_percent": 95.71, "tests_on_radicals": {"with s-like spin": {"all_electron_a_in_HSE06_MHz": 3007, "VASP's_error_percent": {"HSE06": -3, "r²SCAN": 0, "PBEsol": 1}}, "with pure p spin": {"all_electron_a_in_HSE06_MHz": -489, "VASP's_error_percent": {"HSE06": -3, "r²SCAN": 2, "PBEsol": -2}}, "VASP's_error_in_b_in_HSE06_percent": 0}}, "¹⁴N": {"I": "1", "γ/2π_MHz/T": 3.078, "Q_barn": 0.02044, "natural_abundance_percent": 99.632, "tests_on_radicals": {"with s-like spin": {"all_electron_a_in_HSE06_MHz": 127, "VASP's_error_percent": {"HSE06": 2, "r²SCAN": 13, "PBEsol": 5}}, "with pure p spin": {"all_electron_a_in_HSE06_MHz": 26.2, "VASP's_error_percent": {"HSE06": 6, "r²SCAN": 67, "PBEsol": 22}}, "VASP's_error_in_b_in_HSE06_percent": 3}}, "⁶⁹Ga": {"I": "3/2", "γ/2π_MHz/T": 10.248, "Q_barn": 0.171, "natural_abundance_percent": 60.108, "tests_on_radicals": {"with s-like spin": {"all_electron_a_in_HSE06_MHz": 1783, "VASP's_error_percent": {"HSE06": -1, "r²SCAN": -3, "PBEsol": 0}}, "with pure p spin": {"all_electron_a_in_HSE06_MHz": -310, "VASP's_error_percent": {"HSE06": 22, "r²SCAN": 31, "PBEsol": 5}}, "VASP's_error_in_b_in_HSE06_percent": -2}}}, "about_the_shells": "No symmetry was imposed on the runs. The approximate point group has those of the crystal's operations that keep the nearby atoms within 0.07 Å (0.2 Å in a flexible network, if its bonds match), and the main spins and their couplings within 15%, in HSE06 or on a mesh if one was run. Spins and tensors are averaged over it, since the supercell and its k-point often have less symmetry than the defect. Where they split like nuclei by more than that, the group found is too low. A shell is the nuclei of one element that lie about as far from the defect's middle and whose principal values match within about 5% of the largest, by symmetry or by chance. Its values are their mean, and its place, neighbours and axis are those of one of them. Only the defect's own atoms, those with the most spin and the most strongly coupled are given, and none that lies nearly as close to the defect's image in the next cell. The values are for one frozen structure, whose spin can be gathered on fewer atoms than ESR finds. A real centre that hops or tunnels between like distortions shows their average, and one on another of the host's sites may differ.", "approximate_point_group": "Cs", "shells": [{"nucleus": "¹¹⁵In", "count": 1, "role": "the defect's own", "place_Å": "0.80 -0.46 1.23", "from_the_nearest_atom_with_the_most_spin_Å": 2.07, "neighbours": "4 N at 2.07 to 2.17 Å", "spin_on_each_atom": {"HSE06": -0.005, "DD-PBE0": -0.004, "r²SCAN": -0.005, "PBEsol": 0.0, "PBEsol on the mesh": 0.0}, "spin_in_its_sphere_in_HSE06": {"s": -0.006, "p": -0.01, "d": 0.007}, "isotropic_a_MHz": {"HSE06": -162, "DD-PBE0": -152, "r²SCAN": -157, "PBEsol": -126, "PBEsol on the mesh": -124}, "axial_b_MHz": {"HSE06": -3.31, "DD-PBE0": -2.73, "r²SCAN": -3.28, "PBEsol": -1.12, "PBEsol on the mesh": -1.06}, "principal_values_in_HSE06_MHz": [-168, -160, -157], "axis_of_b_in_HSE06": "0.75 -0.43 0.51", "quadrupole_coupling_eQVzz/h_MHz": {"HSE06": 205, "DD-PBE0": 203, "r²SCAN": 199, "PBEsol": 198, "PBEsol on the mesh": 198}, "η_in_HSE06": 0.02}, {"nucleus": "¹⁴N", "count": 1, "role": "the one with the most spin in HSE06", "place_Å": "-0.98 0.56 0.93", "neighbours": "2 Ga at 1.90 Å and 1 In at 2.07 Å", "spin_on_each_atom": {"HSE06": 0.835, "DD-PBE0": 0.799, "r²SCAN": 0.763, "PBEsol": 0.57, "PBEsol on the mesh": 0.567}, "spin_in_its_sphere_in_HSE06": {"s": 0.025, "p": 0.535}, "isotropic_a_MHz": {"HSE06": 40.0, "DD-PBE0": 36.8, "r²SCAN": 61.5, "PBEsol": 24.6, "PBEsol on the mesh": 24.1}, "core's_part_of_a_in_HSE06_MHz": -38.8, "axial_b_MHz": {"HSE06": 38.0, "DD-PBE0": 36.7, "r²SCAN": 35.6, "PBEsol": 25.9, "PBEsol on the mesh": 25.6}, "principal_values_in_HSE06_MHz": [116, 2.32, 1.68], "axis_of_b_in_HSE06": "0.04 -0.02 1.00", "quadrupole_coupling_eQVzz/h_MHz": {"HSE06": 4.15, "DD-PBE0": 3.88, "r²SCAN": 3.54, "PBEsol": 1.89, "PBEsol on the mesh": 1.83}, "η_in_HSE06": 0.09}, {"nucleus": "⁶⁹Ga", "count": 2, "place_Å": "-0.83 2.41 1.35", "from_the_nearest_atom_with_the_most_spin_Å": 1.9, "neighbours": "4 N at 1.90 to 1.97 Å", "spin_on_each_atom": {"HSE06": -0.004, "DD-PBE0": -0.004, "r²SCAN": -0.006, "PBEsol": -0.002, "PBEsol on the mesh": -0.001}, "spin_in_its_sphere_in_HSE06": {"s": -0.005, "p": -0.011, "d": 0.009}, "isotropic_a_MHz": {"HSE06": -93.9, "DD-PBE0": -88.2, "r²SCAN": -91.5, "PBEsol": -64.7, "PBEsol on the mesh": -63.9}, "axial_b_MHz": {"HSE06": 0.98, "DD-PBE0": 0.83, "r²SCAN": 0.82, "PBEsol": 0.11, "PBEsol on the mesh": 0.88}, "principal_values_in_HSE06_MHz": [-95.3, -94.4, -91.9], "axis_of_b_in_HSE06": "0.07 0.74 -0.67", "quadrupole_coupling_eQVzz/h_MHz": {"HSE06": 16.6, "DD-PBE0": 16.6, "r²SCAN": 16.5, "PBEsol": 16.2, "PBEsol on the mesh": 16.1}, "η_in_HSE06": 0.25}, {"nucleus": "¹⁴N", "count": 2, "place_Å": "-0.81 2.32 3.32", "from_the_nearest_atom_with_the_most_spin_Å": 2.96, "neighbours": "4 Ga at 1.94 to 1.97 Å", "spin_on_each_atom": {"HSE06": 0.039, "DD-PBE0": 0.04, "r²SCAN": 0.041, "PBEsol": 0.038, "PBEsol on the mesh": 0.037}, "spin_in_its_sphere_in_HSE06": {"s": 0.002, "p": 0.029}, "isotropic_a_MHz": {"HSE06": 5.45, "DD-PBE0": 4.99, "r²SCAN": 5.64, "PBEsol": 3.6, "PBEsol on the mesh": 4.03}, "core's_part_of_a_in_HSE06_MHz": -2.12, "axial_b_MHz": {"HSE06": 2.26, "DD-PBE0": 2.33, "r²SCAN": 2.38, "PBEsol": 2.05, "PBEsol on the mesh": 1.97}, "principal_values_in_HSE06_MHz": [9.97, 3.21, 3.17], "axis_of_b_in_HSE06": "0.02 0.50 0.86", "quadrupole_coupling_eQVzz/h_MHz": {"HSE06": 0.15, "DD-PBE0": 0.15, "r²SCAN": 0.16, "PBEsol": 0.18, "PBEsol on the mesh": 0.18}, "η_in_HSE06": 0.11}, {"nucleus": "⁶⁹Ga", "count": 1, "place_Å": "-0.82 0.47 3.95", "from_the_nearest_atom_with_the_most_spin_Å": 3.02, "neighbours": "4 N at 1.93 to 1.96 Å", "spin_on_each_atom": {"HSE06": -0.002, "DD-PBE0": -0.002, "r²SCAN": -0.003, "PBEsol": -0.001, "PBEsol on the mesh": -0.001}, "spin_in_its_sphere_in_HSE06": {"s": -0.001, "p": -0.002, "d": -0.001}, "isotropic_a_MHz": {"HSE06": -8.18, "DD-PBE0": -7.61, "r²SCAN": -8.25, "PBEsol": -7.87, "PBEsol on the mesh": -8.7}, "axial_b_MHz": {"HSE06": 0.26, "DD-PBE0": 0.25, "r²SCAN": 0.17, "PBEsol": 0.3, "PBEsol on the mesh": 0.33}, "principal_values_in_HSE06_MHz": [-8.59, -8.29, -7.65], "axis_of_b_in_HSE06": "-0.02 0.01 1.00", "quadrupole_coupling_eQVzz/h_MHz": {"HSE06": -5.05, "DD-PBE0": -5.04, "r²SCAN": -5.08, "PBEsol": -5.11, "PBEsol on the mesh": -5.11}, "η_in_HSE06": 0.57}, {"nucleus": "¹⁴N", "count": 2, "place_Å": "-0.80 2.46 -1.89", "from_the_nearest_atom_with_the_most_spin_Å": 3.41, "neighbours": "3 Ga at 1.85 to 1.86 Å", "spin_on_each_atom": {"HSE06": 0.031, "DD-PBE0": 0.042, "r²SCAN": 0.058, "PBEsol": 0.122, "PBEsol on the mesh": 0.118}, "spin_in_its_sphere_in_HSE06": {"s": 0.002, "p": 0.022}, "isotropic_a_MHz": {"HSE06": 3.56, "DD-PBE0": 3.89, "r²SCAN": 6.0, "PBEsol": 7.24, "PBEsol on the mesh": 7.43}, "core's_part_of_a_in_HSE06_MHz": -1.64, "axial_b_MHz": {"HSE06": 1.72, "DD-PBE0": 2.2, "r²SCAN": 2.93, "PBEsol": 5.59, "PBEsol on the mesh": 5.38}, "principal_values_in_HSE06_MHz": [7.0, 1.84, 1.83], "axis_of_b_in_HSE06": "0.02 0.81 -0.58", "quadrupole_coupling_eQVzz/h_MHz": {"HSE06": -2.31, "DD-PBE0": -2.24, "r²SCAN": -2.09, "PBEsol": -1.58, "PBEsol on the mesh": -1.59}, "η_in_HSE06": 0.07}, {"nucleus": "⁶⁹Ga", "count": 2, "place_Å": "0.77 3.19 -1.24", "from_the_nearest_atom_with_the_most_spin_Å": 3.84, "neighbours": "4 N at 1.85 to 1.99 Å", "spin_on_each_atom": {"HSE06": -0.001, "DD-PBE0": -0.001, "r²SCAN": -0.001, "PBEsol": -0.001, "PBEsol on the mesh": -0.001}, "spin_in_its_sphere_in_HSE06": {"p": -0.001}, "isotropic_a_MHz": {"HSE06": -6.34, "DD-PBE0": -7.93, "r²SCAN": -12.3, "PBEsol": -20.3, "PBEsol on the mesh": -18.9}, "axial_b_MHz": {"HSE06": 0.29, "DD-PBE0": 0.28, "r²SCAN": 0.3, "PBEsol": 0.44, "PBEsol on the mesh": 0.38}, "principal_values_in_HSE06_MHz": [-6.72, -6.53, -5.77], "axis_of_b_in_HSE06": "0.47 0.64 -0.61", "quadrupole_coupling_eQVzz/h_MHz": {"HSE06": -31.4, "DD-PBE0": -30.9, "r²SCAN": -29.9, "PBEsol": -28.5, "PBEsol on the mesh": -28.5}, "η_in_HSE06": 0.13}, {"nucleus": "⁶⁹Ga", "count": 2, "caution": "Some of these results are doubtful; see the notes after them.", "place_Å": "-2.40 -2.30 3.96", "from_the_nearest_atom_with_the_most_spin_Å": 4.4, "neighbours": "4 N at 1.94 to 1.95 Å", "spin_on_each_atom": {"HSE06": 0.001, "DD-PBE0": 0.001, "r²SCAN": 0.001, "PBEsol": 0.001, "PBEsol on the mesh": 0.001}, "spin_in_its_sphere_in_HSE06": {"p": 0.001, "d": 0.001}, "isotropic_a_MHz": {"HSE06": -5.53, "DD-PBE0": -6.04, "r²SCAN": -8.04, "PBEsol": -7.29, "PBEsol on the mesh": -3.03}, "axial_b_MHz": {"HSE06": 0.85, "DD-PBE0": 0.91, "r²SCAN": 0.91, "PBEsol": 0.92, "PBEsol on the mesh": 0.85}, "principal_values_in_HSE06_MHz": [-6.54, -6.22, -3.83], "axis_of_b_in_HSE06": "-0.11 0.98 -0.18", "quadrupole_coupling_eQVzz/h_MHz": {"HSE06": 2.47, "DD-PBE0": 2.49, "r²SCAN": 2.62, "PBEsol": 2.76, "PBEsol on the mesh": 2.87}, "η_in_HSE06": 0.45, "notes_on_the_results": {"caution": ["Between the one k-point and the mesh, PBEsol differs by over a third in this shell's largest hyperfine coupling, so every method is rough there."]}}], "agreement_between_methods": {"about": "Each is against HSE06. The overlap is 1 − Σ|s − s′|/Σ(|s| + |s′|) over all atoms, and is 1 where their spins are the same. The counts and the mean are over the shells above that have a principal value of 5 MHz or more in HSE06, and the mean is of the changes' sizes, in the principal value whose axis lies nearest to that of HSE06's largest.", "DD-PBE0": {"overlap_of_the_atoms'_spins": 0.97, "shells_with_the_same_sign_of_a": "8 of 8", "same_strongest_shell": true, "mean_change_in_the_largest_principal_value_percent": 10}, "r²SCAN": {"overlap_of_the_atoms'_spins": 0.93, "shells_with_the_same_sign_of_a": "8 of 8", "same_strongest_shell": true, "mean_change_in_the_largest_principal_value_percent": 28}, "PBEsol": {"overlap_of_the_atoms'_spins": 0.74, "shells_with_the_same_sign_of_a": "8 of 8", "same_strongest_shell": true, "mean_change_in_the_largest_principal_value_percent": 65}}, "host_crystal": {"space_group": "P6_3mc", "primitive_cell_Å": ["3.1839 0.0000 0.0000", "-1.5920 2.7574 0.0000", "0.0000 0.0000 5.1846"], "supercell_matrix": [[3, -1, 1], [-2, -3, 2], [1, -2, -2]], "nearest_image_Å": 12.6}, "run_times": ["a rough start in PBEsol or PBEsol+U, an HSE06 relaxation, and the couplings in HSE06 and then in the three other methods, and in PBEsol on a mesh, in VASP (155 atoms): 5,903 s on 32 vCPUs (Intel Xeon)."]}